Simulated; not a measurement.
{"formula": "Tl2Y2PaS6", "space_group": "C2/m", "property": "magnetic ordering temperature, exchange couplings and magnons", "method": {"name": "r²SCAN+rVV10 fit to collinear orders' energies, with a classical Monte Carlo", "program": "The DFT code and UppASD 6.0.2", "known_error": "Our tests had too few crystals with such spins to give its error."}, "notes": ["These values belong to the calculated collinear order, which may well not be the real one, and another order would have others.", "The couplings are from the energies of collinear orders, with the relaxed crystal held. 10 runs were made, in cells of up to 22 atoms. The k-meshes have 30 to 45 points.", "The Curie–Weiss temperature is much rougher than an ordering temperature, and can have the wrong sign where couplings compete.", "With the same couplings, quantum spins S would have mean-field and Curie–Weiss temperatures (S + 1)/S times as large as these classical ones.", "The remaining notes are on the crystal's structure and ground state.", "Few compounds of Pa have been made, so a missing competing phase is likelier than usual.", "A partly filled 5f shell has several states in r²SCAN, and a calculation can end in one that is up to 0.1 eV per atom above the lowest, with another gap and another ranking of the magnetic orders.", "r²SCAN puts the filled 5f levels of protactinium too high and the empty ones too low, so the real gap may be much wider than r²SCAN's.", "With spin–orbit coupling a gap in r²SCAN+rVV10 is usually too narrow, so it needn't be nearer the real one than the gap without.", "r²SCAN+rVV10 can choose the wrong magnetic order, or give one to a crystal that really has none."], "caution": "Some of these results are doubtful; see the notes after them.", "structure": {"cell": {"a": 6.936, "b": 12.026, "c": 7.816, "beta": 107.35}, "sites": [["Tl", "4g", 0, 0.1677, 0], ["Y", "4h", 0, 0.3336, 0.5], ["Pa", "2c", 0, 0, 0.5], ["S", "4i", 0.2639, 0, 0.3014], ["S", "8j", 0.2309, 0.1666, 0.6975]], "relaxed_in": "r²SCAN+rVV10", "starting_structure": "a calculated one from the Alexandria database"}, "values": {"curie_temperature_K": null}, "ground_state": {"method": "r²SCAN+rVV10", "program": "dft", "energy_above_hull_meV_per_atom": 38, "magnetic_order": "ferromagnetic", "kind_of_order_is_decided_in_this_method": false}, "notes_on_the_results": {"notes": ["Because of the f moments of Pa, none of the figures below is given as a value.", "They are fitted to E = −Σ J e·e over pairs of unit vectors, so a positive J favours parallel spins. There are 4 couplings, out to 8.8 Å, which take in those of longer bonds. Of the couplings, 2 are too small to tell from none, and taken as none. The fit misses the energies by 0.05 meV per spin, where those energies span 3.8 meV per spin. So large a misfit could hide weak couplings that matter, so the results are rough. The spins are Pa 1.0 μB, by the orders' net moments. Spin–orbit coupling is left out, and the functional describes the f moments of Pa badly, so what follows may be far from the truth.", "The chief couplings in meV, each with the first atom's number of such neighbours: Pa–Pa +0.93 (4 at 6.94 Å), +0.74 (2 at 6.94 Å).", "All of one atom's couplings add up to: Pa +5.21 meV.", "In the model this order is stable against every small turn, so no spiral, canting or other order lies lower.", "In a classical Monte Carlo (UppASD) it orders at 9.7 K, against 20 K in mean field. In one direction its order has next to no stiffness, since its layers or chains are hardly coupled or since couplings cancel, and a lone layer or chain of such spins never quite orders. So the Monte Carlo's figure is only an estimate: the temperature at which the order spreads across the finite sample that was simulated, or across one of its layers. Whether and where the real crystal orders would depend on its anisotropy and on quantum fluctuations, which are left out. The Curie–Weiss temperature is +20 K for these classical spins.", "Magnons, by UppASD's linear spin-wave theory without anisotropy: their band is 16 meV wide, and some spins twist almost freely, at least in one direction, so no stiffness is given for the long waves.", "The remaining notes are on the crystal's structure and ground state.", "The ground state's moments on protactinium are the spins alone, without the orbital moments that spin–orbit coupling brings. The real moments on protactinium, and their order, may be quite different, or they may vanish.", "The magnetic order is undecided, since the lowest states are too close to rank with confidence."]}, "run_times": {"this_property": ["r²SCAN+rVV10 single point, 10 runs (22 atoms, spin-polarised): from 14 s (40 k-points) to 52 s (45 k-points) on 16 vCPUs, summing to 4.5 min.", "UppASD, classical Heisenberg Monte Carlo temperature scan with the model's ground state and spin waves (1 spin and 3 couplings per cell, supercells of some thousands of spins): 33 s on 16 vCPUs (AMD EPYC).", "Together these used 80 vCPU-minutes."]}}